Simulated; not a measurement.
{"formula": "BaO2", "space_group": "C2/c", "property": "Seebeck coefficient against doping and temperature", "of": {"carriers": "holes"}, "method": {"name": "Boltzmann equation at a constant relaxation time, on r²SCAN's bands with spin–orbit coupling", "program": "The DFT code and BoltzTraP2 26.3.1", "known_error": "In our only tests with gaps over 1 eV in r²SCAN, on three oxides and TiCoSb, whose gaps reach 2.2 eV, it fell short of all 14 measured coefficients, typically by a third."}, "notes": ["BoltzTraP2 interpolated the bands from 476 k-points that symmetry leaves distinct, and misses further points near the edges by about 2 meV.", "Each mass is that of one parabolic band with as many holes and the same conductivity or Seebeck coefficient.", "The values without an axis are for grains of all orientations side by side. In so low a symmetry the axes are the conductivity's principal ones, which are found anew at each doping and temperature.", "While one sign of carrier conducts, the coefficient depends on how the relaxation time changes with energy, and not on its length. The second set of values has scattering in proportion to the density of states, which in doped crystals missed measurements by more, nearly always falling short, and sometimes had the wrong sign.", "Doping only moves the Fermi level in the static crystal's bands, which is crude at 10²¹ per cm³. Phonon drag and polarons are left out, and whether the crystal can be so doped or so heated isn't calculated.", "The remaining notes are on the crystal's structure and ground state.", "The gap in r²SCAN is typically 20 to 30% too narrow, by our tests."], "caution": "Some of these results are doubtful; see the notes after them.", "values": {"net_doping_per_cm3": [1e+18, 1e+19, 1e+20, 1e+21], "seebeck_coefficient_microvolt_per_K": {"300 K": [756, 558, 360, 173], "600 K": [847, 649, 451, 257], "900 K": [891, 693, 495, 298]}, "seebeck_coefficient_with_scattering_by_density_of_states_microvolt_per_K": {"300 K": [718, 520, 321, 125], "600 K": [804, 605, 408, 216], "900 K": [864, 665, 467, 274]}, "seebeck_coefficient_by_axis_microvolt_per_K": {"best conducting": {"300 K": [746, 548, 350, 159], "600 K": [834, 636, 438, 245], "900 K": [884, 686, 488, 292]}, "second": {"300 K": [752, 554, 356, 168], "600 K": [849, 650, 453, 262], "900 K": [899, 701, 503, 306]}, "third": {"300 K": [963, 765, 564, 334], "600 K": [903, 705, 505, 292], "900 K": [892, 694, 495, 292]}}, "conductivity_over_relaxation_time_1e18_per_ohm_m_s": {"300 K": [0.011, 0.11, 1.1, 10], "600 K": [0.0091, 0.091, 0.91, 8.8], "900 K": [0.0082, 0.082, 0.82, 8.1]}, "conductivity_over_relaxation_time_by_axis_1e18_per_ohm_m_s": {"best conducting": {"300 K": [0.017, 0.17, 1.7, 16], "600 K": [0.013, 0.13, 1.3, 13], "900 K": [0.011, 0.11, 1.1, 11]}, "second": {"300 K": [0.014, 0.14, 1.4, 13], "600 K": [0.011, 0.11, 1.1, 11], "900 K": [0.011, 0.11, 1.1, 10]}, "third": {"300 K": [0.0011, 0.011, 0.11, 1.7], "600 K": [0.0027, 0.027, 0.27, 2.8], "900 K": [0.0027, 0.027, 0.27, 2.7]}}, "fermi_level_below_the_valence_band_top_eV": {"300 K": [-0.17, -0.11, -0.05, 0.02], "600 K": [-0.39, -0.28, -0.16, -0.03], "900 K": [-0.64, -0.46, -0.28, -0.09]}, "conductivity_mass_in_electron_masses": {"300 K": [2.7, 2.7, 2.7, 2.8], "600 K": [3.1, 3.1, 3.1, 3.2], "900 K": [3.4, 3.4, 3.4, 3.5]}, "seebeck_mass_in_electron_masses": {"300 K": [7.6, 7.7, 7.6, 7.5], "600 K": [7.7, 7.7, 7.7, 7.8], "900 K": [7.3, 7.3, 7.3, 7.2]}, "highest_power_factor_over_relaxation_time_1e10_W_per_m_K2_s": {"300 K": 30, "600 K": 58, "900 K": 72}, "doping_at_that_power_factor_per_cm3": {"300 K": 1e+21, "600 K": 1e+21, "900 K": 1e+21}, "seebeck_coefficient_at_that_power_factor_microvolt_per_K": {"300 K": 173, "600 K": 257, "900 K": 298}, "gap_of_these_bands_eV": 3.89}, "structure": {"cell": {"a": 6.978, "b": 4.308, "c": 6.764, "beta": 101.95}, "sites": [["Ba", "4e", 0, 0.1712, 0.25], ["O", "8f", 0.1882, 0.371, 0.9433]], "relaxed_in": "r²SCAN", "starting_structure": "a calculated one from the Alexandria database"}, "ground_state": {"method": "r²SCAN", "program": "dft", "energy_above_hull_meV_per_atom": 32, "magnetic_order": "none"}, "notes_on_the_results": {"notes": ["The bands have a gap of 3.89 eV, against a gap of 3.89 eV without spin–orbit coupling.", "Within 0.3 eV of their top, the valence bands have maxima at the zone-boundary point k = (0.5, 0.5, −0.5) (one valley), at the zone-boundary point k = (1, 0, 0) (one valley, 0.06 eV lower), at the zone-boundary point k = (0.5, 0.5, −0.5) (2 valleys, 0.13 eV lower), at the zone-boundary point k = (1, 0, 0) (one valley, 0.14 eV lower) and further off at other points. Here k is in the reciprocal axes of the conventional cell. Valleys with a barrier of under 15 meV between them count as one.", "The highest power factor is sought among the dopings of 10¹⁷ to 10²¹ per cm³ that give the coefficient the carriers' own sign, and leave the Fermi level within 0.5 eV of the gap. At 300, 600 and 900 K it is still rising at one of those limits.", "The remaining notes are on the crystal's structure and ground state.", "The crystal lies 32 meV per atom above another structure of this formula, a measured one (COD 9013413) in space group I4/mmm."]}, "run_times": {"this_property": ["r²SCAN+SOC single point with band energies, 3 runs (6 atoms, 96 k-points): from 9 s (bands at 115 k-points) to 13 s (bands at 302 k-points) on 16 vCPUs (AMD EPYC), summing to 32 s.", "BoltzTraP2, band interpolation and Boltzmann transport (6 atoms, 8 bands, 476 irreducible k-points): 11 s on 4 vCPUs (AMD EPYC).", "BoltzTraP2, band interpolation and search for valleys (6 atoms, 8 bands, 476 irreducible k-points): 7 s on 4 vCPUs (AMD EPYC).", "Together these used 9.7 vCPU-minutes."]}}